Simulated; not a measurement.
{"formula": "BaZnFeF7", "space_group": "P2_1/c", "property": "electronic permittivity and Born charges", "method": {"name": "HSE06 perturbation theory, with the ions held, on the structure from r²SCAN+U (U = 2.5 eV on Fe), in its magnetic order", "program": "dft", "known_error": "In our tests of HSE06 on 15 magnetic insulators, beside four in which it gave no value or didn't finish, the electronic permittivity was typically 6% from the measured one, and no crystal's mean error was much over 10%, except in two compounds of Eu, whose values were 20 and 51% too high."}, "notes": ["The indices and the reflectance, at normal incidence, hold well below the gap and above the vibrations, and the polarisability is by Clausius and Mossotti's relation. A single permittivity is a mean over directions, and the single index and the reflectance follow from the mean electronic permittivity. The principal indices are listed lowest first, and the birefringence is their spread.", "Tensors have x along a and y in the plane of a and b, and a Born tensor is that of the atom at its site's listed position, with a row for each direction of the field. An element's sites are numbered in the structure's order.", "The structure's stability wasn't tested in HSE06.", "The remaining notes are on the crystal's structure and ground state.", "In our tests on five chlorides and bromides, the gap in r²SCAN with a U was up to 1.5 eV too narrow. We have tested no fluoride, whose gap may be several eV too narrow.", "r²SCAN+U can choose the wrong magnetic order, or give one to a crystal that really has none."], "caution": "The crystal's structure or ground state is in some doubt; see the notes after the results.", "values": {"electronic_permittivity": 2.44, "refractive_index": 1.56, "principal_refractive_indices": [1.55, 1.567, 1.572], "birefringence": 0.022, "reflectance_below_the_gap": 0.048, "electronic_polarisability_Å3_per_formula_unit": 10.2, "electronic_permittivity_tensor": [[2.42, 0, 0.03], [0, 2.45, 0], [0.03, 0, 2.45]], "born_charges_e": [{"site": "Ba", "mean": 2.71, "tensor": [[2.69, 0.08, 0.06], [0.05, 2.79, -0.04], [0.07, -0.02, 2.66]]}, {"site": "Zn", "mean": 2.31, "tensor": [[2.23, 0, 0.07], [0.16, 2.36, -0.14], [0.06, 0.08, 2.34]]}, {"site": "Fe", "mean": 3.37, "tensor": [[3.31, 0.01, 0.08], [-0.11, 3.37, 0.09], [0.08, -0.07, 3.43]]}, {"site": "F1", "mean": -1.22, "tensor": [[-1.34, 0.26, 0.17], [0.24, -1.25, -0.17], [0.16, -0.13, -1.05]]}, {"site": "F2", "mean": -1.18, "tensor": [[-1.03, 0.19, -0.17], [0.18, -1.24, -0.18], [-0.16, -0.18, -1.28]]}, {"site": "F3", "mean": -1.2, "tensor": [[-1.31, 0.5, -0.01], [0.45, -1.45, 0.22], [-0.02, 0.24, -0.85]]}, {"site": "F4", "mean": -1.23, "tensor": [[-0.96, 0.06, -0.12], [0.04, -0.91, 0.14], [-0.14, 0.13, -1.81]]}, {"site": "F5", "mean": -1.17, "tensor": [[-1.5, -0.39, 0.14], [-0.38, -1.17, -0.08], [0.18, -0.06, -0.85]]}, {"site": "F6", "mean": -1.2, "tensor": [[-0.93, -0.12, -0.23], [-0.09, -1.1, 0.35], [-0.24, 0.35, -1.56]]}, {"site": "F7", "mean": -1.2, "tensor": [[-1.15, 0.07, 0.01], [0.06, -1.41, 0.22], [0.02, 0.18, -1.03]]}]}, "structure": {"cell": {"a": 5.573, "b": 9.926, "c": 9.554, "beta": 92.85}, "sites": [["Ba", "4e", 0.2394, 0.1813, 0.0015], ["Zn", "4e", 0.2006, 0.6027, 0.8102], ["Fe", "4e", 0.3028, 0.609, 0.1877], ["F", "4e", 0.0239, 0.7095, 0.247], ["F", "4e", 0.1104, 0.5412, 0.6255], ["F", "4e", 0.1338, 0.0509, 0.6278], ["F", "4e", 0.2433, 0.6917, 0.001], ["F", "4e", 0.3864, 0.0572, 0.3783], ["F", "4e", 0.3904, 0.5404, 0.367], ["F", "4e", 0.4779, 0.7222, 0.7474]], "relaxed_in": "r²SCAN+U (U = 2.5 eV on Fe)", "starting_structure": "a measured one from the Crystallography Open Database"}, "ground_state": {"method": "r²SCAN+U", "program": "dft", "energy_above_hull_meV_per_atom": 0, "magnetic_order": "antiferromagnetic", "kind_of_order_is_decided_in_this_method": false}, "notes_on_the_results": {"notes": ["The remaining notes are on the crystal's structure and ground state.", "The magnetic order is undecided, since the lowest states are too close to rank with confidence."]}, "run_times": {"this_property": ["HSE06 single point (40 atoms, 6 k-points, spin-polarised): 67 s on 16 vCPUs (AMD EPYC).", "HSE06 DFPT permittivity and Born charges with their ground state (40 atoms, 6 k-points, spin-polarised): 15 min on 32 vCPUs (AMD EPYC).", "Together these used 8.5 vCPU-hours."]}}